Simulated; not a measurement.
{"formula": "Y3Co2", "space_group": "Cmmm", "property": "electric field gradients and quadrupole couplings", "method": {"name": "r²SCAN", "program": "dft", "known_error": "In our tests on 74 crystals, none a known magnet or with a U, 83 quadrupole couplings lay typically 10% from the measured ones, but small ones can be far off, and in four salts with nearly degenerate d orbitals Fe's Mössbauer splittings were mostly 1.6 to 3 times too large."}, "notes": ["The gradients are for atoms at rest. Vzz is the tensor's principal value of largest size. A coupling is the size of eQVzz/h, for the isotope's tabulated quadrupole moment Q (Stone, IAEA, INDC(NDS)-0833, 2021). A site's number counts its element's sites in the structure's order.", "The gradients are those of the magnetic state, whose order, uneven filling of the orbitals or slight distortion can give a site a gradient or an asymmetry that the structure's symmetry forbids. Where it makes a site's atoms differ, the largest is given. An NQR line leaves out the hyperfine field of that order, which would split it.", "The remaining notes are on the crystal's structure and ground state.", "r²SCAN puts the magnetic metals Cr, Fe and Co too low in energy beside many of their compounds, so one that has been made can seem unstable, most of all where that element is among its competing phases.", "r²SCAN can give a metal moments that are too large, or that the real one lacks, and can choose the wrong order."], "caution": "Some of these results are doubtful; see the notes after them.", "values": {"sites": {"Y1": {"Vzz_1e21_V_per_m2": -4.82, "asymmetry": 0.04}, "Y2": {"Vzz_1e21_V_per_m2": -2.47, "asymmetry": 0.89}, "Co": {"Vzz_1e21_V_per_m2": -3.74, "asymmetry": 0.12, "Vzz_axis": "along b", "isotope": "59Co", "quadrupole_coupling_size_MHz": 38.0, "highest_NQR_line_MHz": 8.13}}}, "structure": {"cell": {"a": 3.888, "b": 14.644, "c": 4.122}, "sites": [["Y", "2a", 0, 0, 0], ["Y", "4j", 0, 0.3516, 0.5], ["Co", "4i", 0, 0.2117, 0]], "relaxed_in": "r²SCAN", "starting_structure": "a calculated one from the Alexandria database"}, "ground_state": {"method": "r²SCAN", "program": "dft", "energy_above_hull_meV_per_atom": 42, "magnetic_order": "antiferromagnetic"}, "notes_on_the_results": {"notes": ["By Löwdin's projections, Co's d orbitals hold 7.87 electrons, and dxy + dx²−y² − (dxz + dyz)/2 − dz² is −0.12, with z along the axis of Vzz. These counts move charge from anions to cations, so they compare only between sites with like neighbours, and to about 0.03 electron. A positive imbalance makes Vzz more positive, but uneven p orbitals, which aren't counted, often outweigh it.", "At Y1 and Y2, a coarser mesh of k-points may change the gradient by up to a quarter, or by 0.04 × 10²¹ V/m² where it is small.", "Where the asymmetry is near 1, Vzz's sign and axis say little."]}, "run_times": {"this_property": ["r²SCAN single point with electric field gradients, 2 runs (10 atoms, spin-polarised): 25 s (864 k-points) and 1.7 min (1,764 k-points) on 16 vCPUs.", "r²SCAN single point (10 atoms, 400 k-points, spin-polarised): 28 s on 16 vCPUs (Intel Xeon).", "Together these used 41 vCPU-minutes."]}}